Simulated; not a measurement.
{"formula": "Sr2MgSi2O7", "space_group": "P-42_1m", "property": "formation and cohesive energy", "units": {"formation energy": "eV per atom", "cohesive energy": "eV per atom"}, "notes": ["The measured volume is a single paper's, mostly at room temperature, and other papers' can differ from it by 1 or 2%.", "These energies are for 0 K, without zero-point motion, and without spin–orbit coupling unless their method names it.", "The starting structure is a measured one from the Crystallography Open Database, with 24 atoms in the primitive cell.", "A method without structure_from relaxed the crystal itself. Its time sums all of its runs on this crystal, with any search of magnetic orders. A method with structure_from starts from that ground state, whose runs its time leaves out, and so does one with relaxed_again_from, which then relaxes the crystal by its own method. Runs on elements and free atoms, which many crystals share, are mostly left out too. Machines differ, so like runs' times can differ severalfold. K-points are counted before symmetry."], "calculated": {"the local density approximation": [{"method": "LDA", "program": "our DFT code", "notes": ["Its PAW files were made for PBE, and in tests two programs' LDA formation energies typically differed by 0.01 eV per atom, and by 0.02 in oxides."], "values": {"formation energy": -3.322}, "volume_above_measured_percent": -4.2, "vCPU_hours": 0.15, "longest_run": "Our DFT code, LDA single point with band energies (24 atoms, 45 k-points, bands at 13 k-points): 42 s on 4 vCPUs (Intel Xeon)"}], "GGAs": [{"method": "BLYP", "program": "our DFT code", "values": {"formation energy": -3.119}, "volume_above_measured_percent": 5.5, "vCPU_hours": 0.17, "longest_run": "Our DFT code, BLYP single point with band energies (24 atoms, 24 k-points, bands at 39 k-points): 57 s on 4 vCPUs (AMD EPYC)"}, {"method": "PBE", "program": "VASP 6.6.1", "values": {"formation energy": -2.98}, "volume_above_measured_percent": 3.1}, {"method": "PBE", "program": "our DFT code", "values": {"formation energy": -2.982}, "volume_above_measured_percent": 3.0, "vCPU_hours": 0.067, "longest_run": "Our DFT code, PBE single point (24 atoms, 175 k-points): 16 s on 4 vCPUs (AMD EPYC)"}, {"method": "PBEsol", "program": "our DFT code", "values": {"formation energy": -3.054}, "volume_above_measured_percent": -0.6, "vCPU_hours": 0.12, "longest_run": "Our DFT code, PBEsol single point (24 atoms, 24 k-points, spin-polarised): 31 s on 4 vCPUs (Intel Xeon)"}, {"method": "PBEsol", "program": "VASP 6.6.1", "values": {"formation energy": -3.054}, "volume_above_measured_percent": -0.4}, {"method": "revPBE", "program": "our DFT code", "values": {"formation energy": -2.841}, "volume_above_measured_percent": 5.9, "vCPU_hours": 0.073, "longest_run": "Our DFT code, revPBE single point with band energies (24 atoms, 24 k-points, bands at 39 k-points): 17 s on 4 vCPUs (AMD EPYC)", "notes_on_the_results": {"notes": ["Its formation energy is from fcc Sr (space group Fm-3m, ferromagnetic in revPBE, unlike the real metal), hcp Mg (space group P6_3/mmc), Si (space group Fd-3m) and O₂ molecules."]}}, {"method": "RPBE", "program": "our DFT code", "values": {"formation energy": -2.831}, "volume_above_measured_percent": 6.8, "vCPU_hours": 0.14, "longest_run": "Our DFT code, RPBE single point (24 atoms, 24 k-points, spin-polarised): 33 s on 4 vCPUs (Intel Xeon)", "notes_on_the_results": {"notes": ["Its formation energy is from fcc Sr (space group Fm-3m, ferromagnetic in RPBE, unlike the real metal), hcp Mg (space group P6_3/mmc), Si (space group Fd-3m) and O₂ molecules."]}}], "GGAs with dispersion forces": [{"method": "BEEF-vdW", "program": "VASP 6.6.1", "values": {"formation energy": -3.046}, "volume_above_measured_percent": 4.1}, {"method": "optB86b-vdW", "program": "VASP 6.6.1", "values": {"formation energy": -3.153}, "volume_above_measured_percent": 0.6}, {"method": "optB88-vdW", "program": "VASP 6.6.1", "values": {"formation energy": -3.236}, "volume_above_measured_percent": 1.1}, {"method": "PBE+D3", "program": "our DFT code", "values": {"formation energy": -3.061}, "volume_above_measured_percent": 0.5, "vCPU_hours": 0.12, "longest_run": "Our DFT code, PBE+D3 single point (24 atoms, 24 k-points, spin-polarised): 31 s on 4 vCPUs (Intel Xeon)"}, {"method": "rev-vdW-DF2", "program": "VASP 6.6.1", "values": {"formation energy": -3.143}, "volume_above_measured_percent": 0.9}, {"method": "revPBE+D3", "program": "our DFT code", "values": {"formation energy": -2.99}, "volume_above_measured_percent": 0.9, "vCPU_hours": 0.14, "longest_run": "Our DFT code, revPBE+D3 single point with band energies (24 atoms, 24 k-points, bands at 13 k-points): 37 s on 4 vCPUs (Intel Xeon)"}, {"method": "rVV10", "program": "VASP 6.6.1", "values": {"formation energy": -3.148}, "volume_above_measured_percent": 2.3}, {"method": "vdW-DF-cx", "program": "VASP 6.6.1", "values": {"formation energy": -3.099}, "volume_above_measured_percent": 0.2}, {"method": "vdW-DF2", "program": "VASP 6.6.1", "values": {"formation energy": -3.27}, "volume_above_measured_percent": 5.7}, {"method": "vdW-DF3-opt2", "program": "VASP 6.6.1", "values": {"formation energy": -3.175}, "volume_above_measured_percent": 0.3}], "meta-GGAs": [{"method": "LAK", "program": "VASP 6.6.1", "values": {"formation energy": -3.246}, "volume_above_measured_percent": 1.1}, {"method": "MS2", "program": "VASP 6.6.1", "values": {"formation energy": -3.049}, "volume_above_measured_percent": -0.2}, {"method": "revTPSS", "program": "VASP 6.6.1", "notes": ["In our tests this functional took one or more elements, which it isn't run on, to energies that seem too low by over 0.1 eV per atom. A compound could do the same."], "values": {"formation energy": -3.04}, "volume_above_measured_percent": 1.2}, {"method": "r²SCAN", "program": "our DFT code", "values": {"formation energy": -3.246, "cohesive energy": 6.12}, "volume_above_measured_percent": 0.0, "vCPU_hours": 0.14, "longest_run": "Our DFT code, r²SCAN single point (24 atoms, 175 k-points): 31 s on 4 vCPUs (AMD EPYC)", "notes_on_the_results": {"notes": ["Its formation energy is from fcc Sr (space group Fm-3m, ferromagnetic in r²SCAN, unlike the real metal; the moments lower it by about 8 meV per atom), hcp Mg (space group P6_3/mmc), Si (space group Fd-3m) and O₂ molecules."]}}, {"method": "r²SCAN", "program": "VASP 6.6.1", "values": {"formation energy": -3.251, "cohesive energy": 6.11}, "volume_above_measured_percent": -0.1, "notes_on_the_results": {"notes": ["Its formation energy is from fcc Sr (space group Fm-3m, ferromagnetic in r²SCAN, unlike the real metal; the moments lower it by about 8 meV per atom), hcp Mg (space group P6_3/mmc), Si (space group Fd-3m) and O₂ molecules."]}}, {"method": "r²SCAN", "program": "ABINIT 10.8.3", "notes": ["With this program's PAW files, the formation energies of some oxides, nitrides and fluorides lay 0.04 to 0.07 eV per atom from another program's in tests."], "values": {"formation energy": -3.26}, "volume_above_measured_percent": -0.1, "notes_on_the_results": {"notes": ["Its formation energy is from fcc Sr (space group Fm-3m, ferromagnetic in r²SCAN, unlike the real metal; the moments lower it by about 8 meV per atom), hcp Mg (space group P6_3/mmc), Si (space group Fd-3m) and O₂ molecules."]}}, {"method": "r²SCAN+D3", "program": "our DFT code", "values": {"formation energy": -3.287}, "volume_above_measured_percent": -1.1, "vCPU_hours": 0.15, "longest_run": "Our DFT code, r²SCAN+D3 single point (24 atoms, 24 k-points, spin-polarised): 36 s on 4 vCPUs (Intel Xeon)", "notes_on_the_results": {"notes": ["Its formation energy is from fcc Sr (space group Fm-3m, ferromagnetic in r²SCAN+D3, unlike the real metal; the moments lower it by about 8 meV per atom), hcp Mg (space group P6_3/mmc), Si (space group Fd-3m) and O₂ molecules."]}}, {"method": "r²SCAN+D4", "program": "our DFT code", "values": {"formation energy": -3.284}, "volume_above_measured_percent": -0.8, "vCPU_hours": 0.19, "longest_run": "Our DFT code, r²SCAN+D4 single point (24 atoms, 24 k-points, spin-polarised): 44 s on 4 vCPUs (AMD EPYC)", "notes_on_the_results": {"notes": ["Its formation energy is from fcc Sr (space group Fm-3m, ferromagnetic in r²SCAN+D4, unlike the real metal; the moments lower it by about 8 meV per atom), hcp Mg (space group P6_3/mmc), Si (space group Fd-3m) and O₂ molecules."]}}, {"method": "r²SCAN+rVV10", "program": "our DFT code", "values": {"formation energy": -3.291, "cohesive energy": 6.23}, "volume_above_measured_percent": -1.0, "vCPU_hours": 0.24, "longest_run": "Our DFT code, r²SCAN+rVV10 single point (24 atoms, 24 k-points, spin-polarised): 36 s on 4 vCPUs (Intel Xeon)", "notes_on_the_results": {"notes": ["Its formation energy is from fcc Sr (space group Fm-3m, ferromagnetic in r²SCAN+rVV10, unlike the real metal; the moments lower it by about 8 meV per atom), hcp Mg (space group P6_3/mmc), Si (space group Fd-3m) and O₂ molecules."]}}, {"method": "SCAN", "program": "VASP 6.6.1", "values": {"formation energy": -3.264}, "volume_above_measured_percent": -1.0, "notes_on_the_results": {"notes": ["Its formation energy is from fcc Sr (space group Fm-3m, ferromagnetic in SCAN, unlike the real metal), hcp Mg (space group P6_3/mmc), Si (space group Fd-3m) and O₂ molecules."]}}], "hybrid functionals": [{"method": "B3LYP", "program": "our DFT code", "values": {"formation energy": -3.265}, "volume_above_measured_percent": 2.5, "vCPU_hours": 0.39, "longest_run": "Our DFT code, r²SCAN single point (24 atoms, 175 k-points): 45 s on 4 vCPUs (AMD EPYC)"}, {"method": "HSE06", "program": "our DFT code", "values": {"formation energy": -3.1}, "volume_above_measured_percent": 0.4, "vCPU_hours": 0.53, "longest_run": "Our DFT code, HSE06 relaxation (24 atoms, 8 k-points, 5 steps): 53 s on 16 vCPUs (Intel Xeon)", "notes_on_the_results": {"notes": ["Its formation energy is from fcc Sr (space group Fm-3m, ferromagnetic in the lowest state that our search found in HSE06, unlike the real metal; the moments lower it by about 5 meV per atom), hcp Mg (space group P6_3/mmc), Si (space group Fd-3m) and O₂ molecules."]}}, {"method": "HSE06", "program": "VASP 6.6.1", "values": {"formation energy": -3.102}, "volume_above_measured_percent": 0.5}, {"method": "HSE06+D3", "program": "our DFT code", "values": {"formation energy": -3.191}, "volume_above_measured_percent": -2.5, "vCPU_hours": 0.49, "longest_run": "Our DFT code, r²SCAN+rVV10 single point (24 atoms, 24 k-points, spin-polarised): 36 s on 4 vCPUs (Intel Xeon)", "notes_on_the_results": {"notes": ["Its formation energy is from fcc Sr (space group Fm-3m, ferromagnetic in the lowest state that our search found in HSE06+D3, unlike the real metal; the moments lower it by about 5 meV per atom), hcp Mg (space group P6_3/mmc), Si (space group Fd-3m) and O₂ molecules."]}}, {"method": "HSEsol", "program": "our DFT code", "values": {"formation energy": -3.176}, "volume_above_measured_percent": -2.1, "vCPU_hours": 1.2, "longest_run": "Our DFT code, HSEsol relaxation (24 atoms, 8 k-points, 5 steps): 2.8 min on 16 vCPUs (Intel Xeon)", "notes_on_the_results": {"notes": ["Its formation energy is from fcc Sr (space group Fm-3m, ferromagnetic in the lowest state that our search found in HSEsol, unlike the real metal), hcp Mg (space group P6_3/mmc), Si (space group Fd-3m) and O₂ molecules."]}}, {"method": "PBE0", "program": "our DFT code", "values": {"formation energy": -3.115}, "volume_above_measured_percent": 0.3, "vCPU_hours": 0.4, "longest_run": "Our DFT code, r²SCAN single point with band energies (24 atoms, 24 k-points, bands at 13 k-points): 37 s on 4 vCPUs (AMD EPYC)"}, {"method": "r²SCAN0", "program": "our DFT code", "values": {"formation energy": -3.293}, "volume_above_measured_percent": -1.3, "vCPU_hours": 0.5, "longest_run": "Our DFT code, r²SCAN0 relaxation (24 atoms, 8 k-points, 6 steps): 52 s on 16 vCPUs (AMD EPYC)", "notes_on_the_results": {"notes": ["Its formation energy is from fcc Sr (space group Fm-3m, ferromagnetic in the lowest state that our search found in r²SCAN0, unlike the real metal), hcp Mg (space group P6_3/mmc), Si (space group Fd-3m) and O₂ molecules."]}}, {"method": "r²SCANh", "program": "our DFT code", "values": {"formation energy": -3.266}, "volume_above_measured_percent": -0.5, "vCPU_hours": 0.52, "longest_run": "Our DFT code, r²SCAN single point (24 atoms, 175 k-points): 57 s on 4 vCPUs (AMD EPYC)", "notes_on_the_results": {"notes": ["Its formation energy is from fcc Sr (space group Fm-3m, ferromagnetic in the lowest state that our search found in r²SCANh, unlike the real metal; the moments lower it by about 15 meV per atom), hcp Mg (space group P6_3/mmc), Si (space group Fd-3m) and O₂ molecules."]}}]}, "without_a_value": [{"methods": ["AM05 in VASP"], "why": "It ran, and gave no value of this that we count. Its report says: Elemental O couldn't be calculated in AM05, so there is no formation energy."}, {"methods": ["r²SCAN-L in VASP"], "why": "Our set-up doesn't run it."}, {"methods": ["OFR2 in VASP"], "why": "Our set-up doesn't run it."}]}